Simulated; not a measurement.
{"formula": "RuIr", "space_group": "Pmma", "property": "orbital make-up of the electronic states", "method": {"name": "r²SCAN, with Löwdin's projections of the states", "program": "our DFT code", "known_error": "In our tests on 61 crystals, our DFT code and VASP agreed within 0.05 eV on a centre and 1 point on a share nine times in ten, but another choice of orbitals often changes a share by 10 to 60% of itself, and typically moves a centre by 0.1 eV, or by 0.3 for an early metal's d and 0.7 for a metal's p."}, "notes": ["Our DFT code projects the states on free atoms' orbitals, made orthogonal by Löwdin's method, and our own script averages over energy, so counts and shares are approximate.", "A shell's centre is the mean energy of the middle 80% of its filled states, over all its element's atoms, and its marks are the means around their 10% and 90% points. Its count includes its share of the bonds, so a formally empty shell has one too.", "Energies are from the Fermi level, and states are counted down to −12 eV. A shell may have gaps between its marks, so its centre is a mean and needn't be a level. Weight in a distant band can pull a mark far out, and the centre too.", "Densities of states are of both spins, and are converged to about 5%, except beside narrow peaks and in dips. Those at the Fermi level are averaged over about 0.1 eV, so beside a steep edge they take in its tail.", "The rest of the states lies in shells that aren't named, such as most elements' outer s, or in no orbital, as between the atoms. Most metals' empty p shells aren't projected on, so their neighbours' counts and shares take in part of that weight.", "These states are calculated without spin–orbit coupling, which would split Ir 5d."], "values": {"filled_shells": {"Ru 4d": {"electrons_per_atom": 7.2, "centre_eV": -3.53, "lower_mark_eV": -6.6, "upper_mark_eV": -0.9}, "Ir 5d": {"electrons_per_atom": 7.8, "centre_eV": -4.16, "lower_mark_eV": -6.7, "upper_mark_eV": -1.3}}, "states_at_the_fermi_level_per_eV_per_atom": 0.87, "mean_states_per_eV_per_atom_in_ranges_from_the_fermi_level": {"−1.5 to 0 eV": 0.76, "−0.3 to 0 eV": 0.8, "0 to 0.3 eV": 1.0, "0 to 1.5 eV": 1.36}, "shares_at_the_fermi_level_percent": {"Ru 4d": 56, "Ir 5d": 39, "the rest": 5}, "states_at_the_fermi_level_per_eV_per_atom_of_its_element": {"Ru 4d": 0.96, "Ir 5d": 0.68}}, "structure": {"cell": {"a": 4.317, "b": 2.718, "c": 4.718}, "sites": [["Ru", "2e", 0.25, 0, 0.1654], ["Ir", "2f", 0.25, 0.5, 0.6676]], "relaxed_in": "r²SCAN", "starting_structure": "a calculated one from the Alexandria database"}, "ground_state": {"method": "r²SCAN", "program": "our DFT code", "energy_above_hull_meV_per_atom": 0, "magnetic_order": "none"}, "notes_on_the_results": {"notes": ["Within 1.5 eV of the Fermi level the density of states, per eV and atom and averaged over about 0.1 eV, is highest (1.83) at +1.05 eV. It stays above half of that from +0.08 to +1.43 eV. Within 1.5 eV of the Fermi level it is lowest (0.55) at the upper end of that range."]}, "run_times": {"this_property": ["Our DFT code, r²SCAN single point with density of states (4 atoms, 832 k-points, 5,040-point k-mesh for the density of states): 24 s on 4 vCPUs (AMD EPYC)."]}}